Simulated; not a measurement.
{"material": "amorphous Al₄₂Te₅₈ oxide", "nominal_atomic_percent": {"Al": 15.05, "O": 64.16, "Te": 20.79}, "how_its_cells_were_made": "The learned potential PET-MAD-S 1.6 cooled 6 melts of about 101 atoms (starting temperature 3000 to 3600 K) at 65 to 80 K/ps, with its pressure corrected to DFT's, to 45% of their starting temperature, and then to 300 K in a few ps. VASP, in r²SCAN+rVV10 without spin, then relaxed each glass's atoms and volume at 0 K. Springs kept the hot anions from pairing. So fast a quench leaves more disorder than a real glass has, and the composition may really crystallise or unmix.", "cell": "Number 1 of 6. One cell's values scatter about the glass's.", "atoms_in_the_cell": {"Al": 16, "O": 66, "Te": 21}, "structure": {"method": "A learned potential's quench, last relaxed in r²SCAN+rVV10 by our DFT code.", "cubic_cell_side_angstrom": 11.316, "positions_angstrom": {"Al": [[5.49, 2.12, 7.29], [4.33, 2.97, 10.36], [3.89, 3.21, 4.82], [6.97, 3.05, 4.82], [0.68, 8.52, 10.85], [5.19, 5.07, 8.65], [2.59, 0.66, 3.28], [10.22, 3.87, 11.08], [9.31, 6.86, 0.66], [0.36, 6.95, 3.15], [8.77, 9.34, 11.08], [4.53, 10.77, 5.8], [3.72, 6.75, 4.58], [2.4, 1.42, 6.81], [8.44, 5.98, 9.36], [5.11, 2.17, 2.38]], "O": [[10.39, 11.11, 4.17], [9.13, 2.48, 11.03], [6.61, 6.21, 9.05], [10.96, 9.33, 7.41], [5.47, 5.12, 6.89], [8.56, 8.66, 6.26], [1.67, 2.02, 8.32], [1.43, 11.16, 7.27], [3.25, 9.53, 5.91], [1.58, 9.49, 0.79], [1.66, 10.36, 3.34], [2.6, 3.44, 10.46], [0.72, 9.96, 9.78], [4.26, 1.2, 10.27], [10.34, 8.24, 11.27], [6.0, 0.64, 2.09], [8.57, 8.42, 1.55], [3.38, 0.2, 1.66], [5.35, 2.65, 5.55], [11.23, 3.55, 9.69], [6.89, 9.68, 3.3], [9.64, 0.72, 6.56], [7.45, 4.79, 5.01], [8.37, 4.45, 8.45], [7.29, 2.64, 6.77], [2.07, 0.65, 5.1], [8.08, 7.52, 10.46], [1.78, 6.71, 4.24], [3.82, 9.93, 10.7], [4.71, 3.01, 0.88], [3.67, 5.47, 1.41], [6.92, 9.56, 11.11], [7.96, 5.98, 1.73], [9.22, 10.0, 9.37], [5.26, 4.57, 10.47], [6.34, 0.87, 8.31], [0.81, 6.76, 7.56], [6.14, 10.16, 5.97], [6.89, 1.21, 10.84], [2.62, 3.04, 6.02], [4.82, 3.24, 8.55], [8.44, 2.08, 4.33], [6.64, 8.94, 8.29], [3.85, 7.73, 3.04], [1.4, 6.94, 1.64], [3.6, 5.93, 8.88], [4.13, 0.82, 6.88], [3.46, 4.89, 4.42], [11.05, 8.57, 3.47], [4.35, 11.03, 4.01], [11.03, 3.62, 1.3], [1.7, 7.34, 10.05], [9.95, 3.34, 6.45], [10.37, 6.27, 2.04], [9.18, 11.02, 0.5], [3.05, 6.46, 6.28], [10.66, 6.04, 4.47], [3.61, 2.2, 3.38], [5.69, 6.92, 0.48], [5.51, 6.9, 4.81], [0.95, 4.03, 3.71], [9.43, 5.43, 10.82], [9.44, 6.96, 8.27], [8.34, 7.09, 3.99], [1.15, 1.53, 2.47], [6.21, 3.2, 3.2]], "Te": [[10.8, 10.8, 8.66], [5.49, 4.95, 1.0], [1.49, 10.16, 5.63], [10.13, 1.74, 5.08], [7.61, 10.07, 7.13], [5.26, 10.29, 2.49], [1.6, 3.78, 8.92], [9.22, 5.4, 3.36], [8.83, 2.74, 7.87], [2.49, 11.04, 0.01], [7.16, 7.73, 2.6], [10.24, 7.65, 6.79], [6.72, 6.19, 6.06], [6.18, 7.96, 10.11], [3.19, 7.38, 1.3], [11.17, 10.24, 2.68], [2.51, 7.35, 8.25], [8.26, 1.28, 0.85], [1.69, 5.13, 5.4], [5.68, 0.01, 9.86], [1.43, 3.35, 2.03]]}}, "density": {"method": "The volume that VASP's r²SCAN+rVV10 gave after the learned potential's quench.", "known_error": "It was 4% from the measured density (root mean square) in 45 oxide glasses and dense films.", "g_per_cm3": 4.78}, "thermal_conductivity": {"method": "Calculated by the harmonic theory of Allen and Feldman, in r²SCAN+rVV10 without spin, by our plane-wave PAW DFT code. That relaxed the cell's atoms again at its volume, to 0.003 eV/Å, and found its force constants by perturbation theory, at 500 eV and Γ. They were interpolated to 4×4×4 wavevectors, with the long-ranged forces of the Born charges. A mode's diffusivity sums its couplings to the others by the heat flux, and we gave that sum's delta function a Gaussian's standard deviation of 1.1 meV, which is four spacings of the lower half of the modes. The modes have Bose–Einstein statistics, and the structure is frozen at every temperature. Anharmonicity, the long free paths of sound waves, any electrons' heat and a film's interfaces are left out.", "known_error": "It usually reads low, and it failed its check on films. For about 55 bulk oxide glasses at room temperature, it gave a median 0.8 of the measured value, and 0.65 to 1.1 for eight in ten. About a quarter of those were measured as diffusivities, which we multiplied by our own heat capacities. For 19 oxide and nitride films the median was 0.8 too, but that range was 0.5 to 1.6, and it predicted the changes between one laboratory's films no better than assuming none. In–Zn and In–Ga–Zn oxides read 0.45 to 0.75, and no oxide of Hf or Zr could be checked. Other temperatures are nearly unchecked, and the cold values can be much lower still, as Si₃N₄'s was at 100 K.", "at_300_k_w_per_m_k": 0.616, "along_x_y_and_z_at_300_k_w_per_m_k": [0.608, 0.587, 0.654], "by_temperature_w_per_m_k": {"100 K": 0.317, "150 K": 0.429, "200 K": 0.512, "250 K": 0.572, "300 K": 0.616, "400 K": 0.673, "500 K": 0.706, "600 K": 0.726}}, "dielectric_response": {"method": "Perturbation theory in r²SCAN+rVV10 by our DFT code, on a shifted 2×2×2 mesh, with the ions' part from the harmonic modes at Γ. One soft mode can dominate that part in a cell.", "known_error": "These weren't themselves checked against measurements. In 356 oxide cells both constants were a median 2% above those of a method in VASP, whose static constant erred by about 25% against measured oxides. That one was 1.6 to 1.8 times too high for five of nine films with much La or Zr, and only 0.4 to 0.6 of the four highest measured constants, those of Nb₂O₅, SrTa₂O₆, LaLuO₃ and a bismuth borate.", "electronic_dielectric_constant": 3.77, "static_dielectric_constant": 12.9, "mean_born_charges_e": {"Al": 3.13, "O": -2.01, "Te": 3.92}}, "run_times": ["r²SCAN+rVV10 relaxation, perturbation theory with a field and Allen–Feldman sums in our DFT code (103 atoms): 585 s on 16 vCPUs (AMD EPYC)."]}